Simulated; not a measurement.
{"formula": "InP5", "space_group": "Pmc2_1", "property": "electric field gradients and quadrupole couplings", "method": {"name": "r²SCAN+rVV10", "program": "dft", "known_error": "In our tests on 74 crystals, 83 quadrupole couplings of various elements lay typically 10% from the measured ones, and within 25% four times in five, though small ones can be far off."}, "notes": ["The gradients are for atoms at rest. Vzz is the tensor's principal value of largest size. A coupling is the size of eQVzz/h, for the isotope's tabulated quadrupole moment Q (Stone, IAEA, INDC(NDS)-0833, 2021). A site's number counts its element's sites in the structure's order.", "Spin–orbit coupling is left out, which can move the gradients at and beside In. In our tests it moved some heavy elements' by next to nothing, and Bi's in Bi₂Se₃ by over half."], "caution": "Some of these results are doubtful; see the notes after them.", "values": {"sites": {"In1": {"Vzz_1e21_V_per_m2": -7.56, "asymmetry": 0.44, "Vzz_axis": "at 36° to its shortest bond (to P)", "isotope": "115In", "quadrupole_coupling_size_MHz": 141, "highest_NQR_line_MHz": 23.2}, "In2": {"Vzz_1e21_V_per_m2": -10.1, "asymmetry": 0.51, "Vzz_axis": "towards a neighbouring P", "isotope": "115In", "quadrupole_coupling_size_MHz": 188, "highest_NQR_line_MHz": 30.6}, "P1": {"Vzz_1e21_V_per_m2": 9.48, "asymmetry": 0.95}, "P2": {"Vzz_1e21_V_per_m2": -7.83, "asymmetry": 0.18}, "P3": {"Vzz_1e21_V_per_m2": -7.9, "asymmetry": 0.09}, "P4": {"Vzz_1e21_V_per_m2": -9.92, "asymmetry": 0.72}, "P5": {"Vzz_1e21_V_per_m2": -6.56, "asymmetry": 0.06}, "P6": {"Vzz_1e21_V_per_m2": -6.7, "asymmetry": 0.02}, "P7": {"Vzz_1e21_V_per_m2": -7.76, "asymmetry": 0.36}, "P8": {"Vzz_1e21_V_per_m2": -7.51, "asymmetry": 0.31}}}, "structure": {"cell": {"a": 6.447, "b": 6.603, "c": 11.988}, "sites": [["In", "2a", 0, 0.0239, 0], ["In", "2b", 0.5, 0.2455, 0.3318], ["P", "2a", 0, 0.3619, 0.2941], ["P", "2a", 0, 0.3121, 0.8195], ["P", "2a", 0, 0.3952, 0.1158], ["P", "2b", 0.5, 0.1421, 0.9793], ["P", "2b", 0.5, 0.3209, 0.8247], ["P", "2b", 0.5, 0.3847, 0.1066], ["P", "4c", 0.251, 0.394, 0.568], ["P", "4c", 0.2528, 0.1831, 0.7172]], "relaxed_in": "r²SCAN+rVV10", "starting_structure": "a guess, made by putting other elements into another crystal's structure, and relaxing or resizing it with learned potentials"}, "ground_state": {"method": "r²SCAN+rVV10", "program": "dft", "energy_above_hull_meV_per_atom": 103, "magnetic_order": "none"}, "notes_on_the_results": {"notes": ["By Löwdin's projections, In1's p orbital along the axis of Vzz holds 0.52 electrons, and the two across it 0.41 each on average; In2's p orbital along the axis of Vzz holds 0.53 electrons, and the two across it 0.40 each on average. These counts move charge from anions to cations, so they compare only between sites with like neighbours, and to about 0.03 electron. In our tests an imbalance of under 0.2 electron followed the gradient poorly.", "Where the asymmetry is near 1, Vzz's sign and axis say little.", "The remaining notes are on the crystal's structure and ground state.", "The crystal's strongest bonds, judged by their lengths, formed layers before its relaxation, and now form a three-dimensional network.", "At its size, the gap in r²SCAN+rVV10 is typically 20 to 40% too narrow, by our tests, and can be under half the real one."]}, "run_times": {"this_property": ["r²SCAN+rVV10 single point with electric field gradients (24 atoms, 72 k-points): 16 s on 16 vCPUs (AMD EPYC).", "r²SCAN+rVV10 single point (24 atoms, 72 k-points): 15 s on 16 vCPUs (AMD EPYC).", "Together these used 8.3 vCPU-minutes."]}}